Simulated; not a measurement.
{"material": "amorphous SiO₂/largely crystalline HfO₂ with an oxide layer of 50% Be and 50% Y", "family": "dipole layers between amorphous silica and largely crystalline hafnia", "design": {"dopant": "Be", "codopant": "Y", "share": 50}, "added_cations_1e14_per_cm2": {"Be": 3.63, "Y": 3.63}, "method": "Learned potentials made this structure. NEP89 quenched the two films, and PET-MAD relaxed them, and then, with every mass set to 25 u, melted the middle of the stack at 5000 K, held it at 3200 K for 4.5 ps, cooled it to 1400 K in 9 ps and then to 100 K, and relaxed it. r²SCAN at 500 eV (PAW, Γ point, dipole correction) then relaxed it for up to 12 steps, towards 0.12 eV/Å. Atoms tagged 0 stayed where the potentials put them, and those tagged 2 moved as one body. The undoped stacks' and crystalline oxides' values were calculated beforehand in the DFT code, with the same PAW files. A threshold shift is the vacuum step of a blank, which is the same stack with a layer of HfO₂, less this stack's.", "check_against_measurements": "This method missed its check: for six elements, differences between mean shifts were 0.32 V off, where 0.25 was allowed and predicting no change gives 0.44. That supports a large change's direction, and not its size. The other quantities are unchecked. No measured shift was compared for Be. Measured with Y alone, in other stacks: −0.14 V for 0.1 nm of its oxide, and −0.22 V for 0.7 nm (Zheng et al., IEEE Transactions on Electron Devices, 2022).", "limits": "There is no silicon channel, gate metal or fixed charge, and the layer was put at the interface by hand. The potentials have no explicit long-range electrostatics. PET-MAD's energies favour large dipoles more than r²SCAN's do, so it probably exaggerates differences between layers. The slab's free faces can set its gap. The melt's height is fixed by an assumed volume for each oxide, which the added thickness mostly repeats.", "note": "This is one small glass. Its step scatters from glass to glass by 0.6 to 1.2 V, depending on the layer, so only the mean of many is a prediction. A state's shares are as the DFT code divides it among the atoms, and another division would give other shares.", "zero_of_the_shifts": "The blank only adds HfO₂ to HfO₂, which should shift nothing, yet its vacuum step lies 0.26 ± 0.05 V from that of the stack with no layer, for an unknown cause. So the zero of these shifts is unsure by about that much, and those from the blank were mostly more negative than the measured ones. This layer's mean shift is negative from the blank and positive from the stack with no layer, so the calculation doesn't show which way it moves a threshold.", "threshold_shift_of_all_cells_V": {"mean": -0.148, "standard_error": 0.07, "cells": 128, "mean_from_the_stack_with_no_layer": 0.117}, "r2SCAN": {"vacuum_step_hafnia_less_silica_eV": -1.772, "slab_gap_eV": 4.306, "highest_filled_state_shares": {"Si": 0.02, "O": 0.96, "Hf": 0.01, "Be": 0.0, "Y": 0.01}, "lowest_empty_state_shares": {"Si": 0.0, "O": 0.44, "Hf": 0.55, "Be": 0.0, "Y": 0.01}, "threshold_shift_V": 0.232, "largest_force_left_eV_per_angstrom": 0.114, "dopants": {"Be": {"effective_coordination_number": 3.29, "oxygen_bond_angstrom": 1.582, "share_of_its_oxygens_on_Si": 0.4, "share_of_its_oxygens_on_Hf": 0.6}, "Y": {"effective_coordination_number": 5.44, "oxygen_bond_angstrom": 2.278, "share_of_its_oxygens_on_Si": 0.45, "share_of_its_oxygens_on_Hf": 0.65}}, "Si_O_Si_bridges": 40, "oxygens_on_one_Si": 16, "O_O_bonds": 0}, "structure_from_the_learned_potentials": {"cell_angstrom": [10.5, 10.5, 29.0], "elements": "Si O Si O O O O Si Si Si O Si Si O O O O O Si O O O Si Si O O Si O O Si Si O Si O O O O O Si O O Si O O O O O Si Si O O O O Si Si O O O O O O Si Si O O O O Si O Si O O O Hf Hf O Hf Hf O Hf Hf O O O O O O O O O Hf Hf Hf O O O O O O O Hf Hf Hf Hf O O O O Hf O O O Hf O O Hf O O O O O Hf O O O O O Hf O O O O Hf O Hf Hf Hf Hf O O O O O Hf Be Be Y O Y O O O O O Y O O O O Be Y Be", "tags": "111110010000110110011101010101100001001110000101001011000001110010111011222111211211211111222111121211121212111112122212112122121112111112111221111111111111111111", "positions_angstrom": [[6.716, 5.513, 9.756], [7.254, 8.766, 11.953], [0.285, 3.478, 10.242], [4.441, 3.687, 14.295], [7.272, 1.017, 9.73], [4.228, 0.771, 6.136], [3.615, 0.023, 8.49], [9.62, 6.006, 10.034], [8.544, 1.323, 6.252], [1.654, 8.799, 6.756], [7.317, 7.693, 6.233], [6.32, 3.353, 6.288], [5.976, 8.675, 12.889], [5.708, 3.217, 12.116], [10.498, 6.438, 8.677], [6.81, 3.894, 9.803], [7.983, 6.148, 10.671], [3.289, 8.769, 6.587], [4.272, 9.977, 7.105], [6.218, 7.163, 13.554], [2.577, 1.853, 14.907], [4.394, 8.678, 12.373], [1.027, 1.058, 5.967], [6.378, 2.347, 9.339], [3.034, 5.487, 8.153], [4.956, 1.972, 10.06], [7.544, 6.204, 6.875], [10.297, 6.626, 11.37], [8.376, 9.32, 8.116], [4.355, 2.894, 11.232], [7.388, 1.313, 15.56], [3.107, 3.1, 7.262], [0.102, 6.146, 7.097], [7.594, 2.522, 5.703], [7.888, 10.376, 5.836], [8.594, 0.423, 15.086], [9.104, 5.886, 6.568], [1.35, 9.315, 8.298], [2.949, 2.953, 13.837], [9.667, 10.237, 10.066], [5.194, 6.059, 9.939], [2.081, 4.222, 7.797], [1.308, 1.248, 7.572], [0.946, 4.78, 6.79], [2.177, 1.953, 5.189], [1.004, 4.124, 11.496], [8.712, 1.345, 7.896], [5.928, 3.229, 13.695], [7.343, 9.203, 6.836], [6.665, 4.953, 6.295], [7.817, 2.425, 16.669], [1.139, 9.95, 5.709], [6.454, 1.894, 14.378], [3.61, 5.608, 9.765], [8.544, 0.18, 9.02], [5.803, 9.532, 7.228], [6.145, 2.661, 7.766], [0.892, 7.412, 6.447], [7.179, 6.339, 8.454], [10.137, 2.099, 10.727], [1.34, 3.497, 9.034], [0.232, 0.615, 10.936], [2.012, 0.276, 8.684], [4.918, 3.121, 5.451], [2.594, 6.462, 10.653], [10.025, 1.533, 5.607], [1.69, 0.653, 10.194], [3.347, 7.937, 13.355], [0.394, 0.062, 12.395], [3.613, 2.255, 5.962], [3.672, 4.141, 10.496], [1.75, 8.25, 13.198], [2.1, 9.764, 21.962], [9.106, 8.092, 23.093], [0.366, 5.656, 21.484], [9.269, 7.592, 17.704], [9.137, 2.852, 20.914], [7.684, 6.274, 17.156], [9.115, 4.666, 21.99], [0.24, 0.628, 18.777], [5.3, 7.955, 19.315], [7.356, 6.847, 23.22], [3.536, 3.382, 17.162], [5.835, 2.548, 18.808], [5.604, 1.7, 22.667], [5.971, 9.733, 14.117], [8.963, 10.223, 18.034], [4.674, 8.087, 17.347], [7.331, 1.268, 20.63], [5.865, 5.318, 16.92], [3.847, 0.364, 22.5], [7.348, 0.364, 22.511], [5.603, 8.1, 23.086], [9.041, 4.855, 17.621], [3.872, 3.799, 20.253], [9.49, 3.754, 14.79], [7.126, 8.196, 16.339], [3.858, 9.286, 23.803], [3.714, 10.452, 16.509], [9.106, 1.696, 22.683], [2.591, 1.638, 16.897], [2.659, 8.642, 16.697], [1.577, 5.756, 12.302], [3.866, 5.659, 21.483], [0.035, 9.269, 19.851], [2.105, 1.7, 22.665], [7.314, 6.724, 19.3], [2.095, 7.193, 21.286], [4.793, 4.242, 18.302], [3.922, 1.392, 20.784], [0.498, 1.528, 16.852], [0.91, 7.95, 15.854], [2.15, 2.682, 20.804], [5.616, 4.673, 21.98], [3.417, 6.305, 13.296], [0.345, 0.362, 22.51], [5.597, 7.192, 21.28], [3.856, 6.845, 23.223], [6.89, 9.403, 19.268], [0.352, 9.282, 23.811], [3.825, 8.148, 14.94], [7.389, 1.08, 18.545], [7.346, 9.285, 23.811], [1.966, 1.871, 18.909], [2.115, 4.67, 21.981], [0.356, 6.841, 23.229], [7.375, 3.837, 20.48], [7.371, 5.656, 21.482], [9.158, 2.153, 18.866], [3.31, 2.343, 12.354], [9.879, 8.485, 13.844], [5.605, 9.765, 21.951], [5.511, 9.363, 15.977], [0.296, 1.275, 20.727], [8.691, 8.397, 19.45], [9.764, 3.169, 16.718], [5.595, 2.734, 20.941], [2.102, 8.095, 23.091], [1.88, 4.143, 13.824], [4.444, 6.007, 19.407], [0.377, 3.776, 20.436], [9.109, 7.189, 21.285], [9.1, 9.76, 21.965], [1.776, 8.258, 19.626], [0.55, 4.555, 14.715], [8.298, 4.709, 14.704], [9.198, 9.094, 15.96], [6.458, 0.48, 16.696], [0.466, 6.127, 17.47], [0.866, 4.372, 16.31], [3.679, 8.86, 19.826], [6.854, 4.478, 14.11], [8.328, 6.157, 15.219], [0.459, 6.48, 19.624], [5.095, 5.873, 14.808], [9.534, 4.407, 9.822], [0.366, 6.026, 13.98], [2.303, 7.204, 17.998], [1.611, 9.806, 17.952], [0.56, 7.501, 14.386], [8.427, 7.151, 12.792], [0.48, 9.255, 13.034]]}, "structure_after_r2SCAN": {"cell_angstrom": [10.5, 10.5, 29.0], "elements": "Si O Si O O O O Si Si Si O Si Si O O O O O Si O O O Si Si O O Si O O Si Si O Si O O O O O Si O O Si O O O O O Si Si O O O O Si Si O O O O O O Si Si O O O O Si O Si O O O Hf Hf O Hf Hf O Hf Hf O O O O O O O O O Hf Hf Hf O O O O O O O Hf Hf Hf Hf O O O O Hf O O O Hf O O Hf O O O O O Hf O O O O O Hf O O O O Hf O Hf Hf Hf Hf O O O O O Hf Be Be Y O Y O O O O O Y O O O O Be Y Be", "tags": "111110010000110110011101010101100001001110000101001011000001110010111011222111211211211111222111121211121212111112122212112122121112111112111221111111111111111111", "positions_angstrom": [[6.747, 5.553, 9.779], [7.37, 8.957, 11.949], [0.334, 3.59, 10.3], [4.572, 3.966, 14.299], [7.281, 1.034, 9.729], [4.228, 0.771, 6.136], [3.615, 0.023, 8.49], [9.63, 6.089, 10.066], [8.544, 1.323, 6.252], [1.654, 8.799, 6.756], [7.317, 7.693, 6.233], [6.32, 3.353, 6.288], [6.083, 8.938, 12.885], [5.796, 3.405, 12.129], [10.498, 6.438, 8.677], [6.857, 3.931, 9.791], [7.996, 6.244, 10.69], [3.289, 8.769, 6.587], [4.272, 9.977, 7.105], [6.318, 7.457, 13.622], [2.716, 2.169, 15.009], [4.503, 8.911, 12.373], [1.027, 1.058, 5.967], [6.406, 2.381, 9.345], [3.034, 5.487, 8.153], [5.011, 2.04, 10.135], [7.544, 6.204, 6.875], [10.329, 6.757, 11.378], [8.376, 9.32, 8.116], [4.435, 3.011, 11.276], [7.576, 1.692, 15.626], [3.107, 3.1, 7.262], [0.102, 6.146, 7.097], [7.594, 2.522, 5.703], [7.888, 10.376, 5.836], [8.779, 0.813, 15.126], [9.104, 5.886, 6.568], [1.35, 9.315, 8.298], [3.08, 3.215, 13.885], [9.694, 10.318, 10.066], [5.221, 6.089, 9.946], [2.081, 4.222, 7.797], [1.308, 1.248, 7.572], [0.946, 4.78, 6.79], [2.177, 1.953, 5.189], [1.067, 4.29, 11.523], [8.712, 1.345, 7.896], [6.058, 3.5, 13.697], [7.343, 9.203, 6.836], [6.665, 4.953, 6.295], [8.013, 2.803, 16.732], [1.139, 9.95, 5.709], [6.592, 2.213, 14.462], [3.637, 5.653, 9.746], [8.544, 0.18, 9.02], [5.803, 9.532, 7.228], [6.145, 2.661, 7.766], [0.892, 7.412, 6.447], [7.179, 6.339, 8.454], [10.188, 2.21, 10.768], [1.35, 3.544, 9.062], [0.252, 0.719, 10.924], [2.012, 0.276, 8.684], [4.918, 3.121, 5.451], [2.665, 6.559, 10.639], [10.025, 1.533, 5.607], [1.706, 0.694, 10.184], [3.453, 8.193, 13.37], [0.422, 0.235, 12.403], [3.613, 2.255, 5.962], [3.693, 4.203, 10.508], [1.859, 8.503, 13.199], [2.325, 10.246, 22.01], [9.331, 8.575, 23.14], [0.592, 6.138, 21.532], [9.482, 8.014, 17.72], [9.362, 3.328, 20.965], [7.867, 6.708, 17.153], [9.34, 5.149, 22.038], [0.455, 1.066, 18.841], [5.522, 8.396, 19.338], [7.582, 7.33, 23.268], [3.767, 3.75, 17.21], [6.063, 3.006, 18.866], [5.829, 2.183, 22.715], [6.093, 10.04, 14.073], [9.18, 10.652, 18.109], [4.902, 8.485, 17.354], [7.558, 1.74, 20.682], [6.048, 5.728, 16.956], [4.072, 0.848, 22.547], [7.573, 0.847, 22.559], [5.828, 8.584, 23.134], [9.226, 5.295, 17.655], [4.091, 4.265, 20.306], [9.648, 4.088, 14.875], [7.387, 8.622, 16.344], [4.084, 9.77, 23.85], [3.952, 10.82, 16.533], [9.332, 2.179, 22.731], [2.807, 1.984, 16.98], [2.88, 9.028, 16.701], [1.655, 5.942, 12.305], [4.092, 6.142, 21.531], [0.272, 9.722, 19.909], [2.33, 2.183, 22.713], [7.526, 7.187, 19.333], [2.32, 7.676, 21.334], [4.989, 4.656, 18.35], [4.149, 1.868, 20.838], [0.705, 1.946, 16.938], [1.113, 8.302, 15.867], [2.372, 3.146, 20.858], [5.842, 5.156, 22.028], [3.516, 6.563, 13.329], [0.571, 0.845, 22.558], [5.822, 7.675, 21.328], [4.081, 7.328, 23.271], [7.107, 9.85, 19.321], [0.577, 9.765, 23.859], [3.952, 8.457, 14.946], [7.594, 1.499, 18.599], [7.571, 9.768, 23.859], [2.19, 2.3, 18.981], [2.341, 5.153, 22.029], [0.582, 7.324, 23.277], [7.602, 4.317, 20.538], [7.596, 6.14, 21.53], [9.374, 2.599, 18.916], [3.419, 2.506, 12.448], [9.989, 8.714, 13.895], [5.83, 10.248, 21.998], [5.735, 9.735, 15.966], [0.513, 1.754, 20.782], [8.923, 8.838, 19.466], [9.958, 3.584, 16.813], [5.826, 3.218, 20.999], [2.328, 8.578, 23.139], [1.998, 4.393, 13.84], [4.665, 6.462, 19.46], [0.601, 4.257, 20.481], [9.334, 7.672, 21.332], [9.325, 10.242, 22.013], [2.002, 8.7, 19.643], [0.697, 4.868, 14.766], [8.419, 4.989, 14.74], [9.454, 9.517, 15.99], [6.662, 0.842, 16.752], [0.669, 6.55, 17.503], [1.057, 4.763, 16.364], [3.903, 9.319, 19.836], [6.996, 4.756, 14.074], [8.418, 6.445, 15.226], [0.669, 6.953, 19.665], [5.207, 6.144, 14.836], [9.554, 4.49, 9.918], [0.513, 6.304, 14.028], [2.52, 7.619, 18.026], [1.821, 10.238, 17.948], [0.707, 7.776, 14.424], [8.523, 7.371, 12.835], [0.577, 9.45, 13.051]]}, "run_times": ["melt and quench of 2 cells with the learned potential PET-MAD, 64 runs (162 atoms): 2,547 to 5,842 s each on 4 vCPUs (AMD EPYC, Intel Xeon).", "r²SCAN relaxation, 128 runs (162 atoms): 96 to 943 s each on 16 vCPUs (AMD EPYC, Intel Xeon).", "HSE06 single point, 4 runs (162 atoms): 410 to 901 s each on 16 vCPUs (AMD EPYC, Intel Xeon)."]}